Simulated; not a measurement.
{"formula": "PdCu4Au", "space_group": "F-43m", "property": "plasma frequency and Fermi velocity", "method": {"name": "r²SCAN", "program": "The DFT code and BoltzTraP2 26.3.1", "known_error": "In our tests on 28 metals, its plasma frequencies missed the measured ones by 13% in the median and were mostly too high, most of all in the magnets Fe and FeSn, at 1.7 and 2.6 times the measured."}, "notes": ["BoltzTraP2 interpolated the bands from 220 irreducible k-points. The sums over the Fermi surface are at 300 K, without spin–orbit coupling. The plasma frequency is Drude's, unscreened. All electrons are taken to have one mean free path λ, which isn't calculated. Correlations that make electrons heavier are left out."], "structure": {"cell": {"a": 6.788}, "sites": [["Pd", "4a", 0, 0, 0], ["Cu", "16e", 0.6252, 0.6252, 0.6252], ["Au", "4c", 0.25, 0.25, 0.25]], "relaxed_in": "r²SCAN", "starting_structure": "a calculated one from the Alexandria database"}, "values": {"plasma_frequency_eV": 6.61, "rms_fermi_velocity_1e5_m_per_s": 6.43, "resistivity_times_mean_free_path_1e-16_ohm_m2": 8.66}, "ground_state": {"method": "r²SCAN", "program": "dft", "energy_above_hull_meV_per_atom": 68, "magnetic_order": "none"}, "notes_on_the_results": {"notes": ["On their own k-mesh, these sums have 0.53 states per eV and atom at the Fermi level."]}, "run_times": {"this_property": ["r²SCAN single point with band energies, 5 runs (6 atoms, 8×8×8 k-mesh): from 10 s (bands at 45 k-points) to 42 s (bands at 320 k-points) on 4 vCPUs (Intel Xeon), summing to 2.2 min.", "BoltzTraP2, band interpolation and Boltzmann transport, 3 runs (6 atoms, 3 bands): from 9 s (45 irreducible k-points) to 10 s (220 irreducible k-points) on 4 vCPUs (AMD EPYC), summing to 28 s.", "Together these used 11 vCPU-minutes."]}}